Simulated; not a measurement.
{"formula": "C19H16ClRh", "space_group": "C2", "property": "orbital make-up of the electronic states", "method": {"name": "r²SCAN+rVV10, with Löwdin's projections of the states", "program": "our DFT code", "known_error": "In our tests on 61 crystals, our DFT code and VASP agreed within 0.05 eV on a centre and 1 point on a share nine times in ten, but another choice of orbitals often changes a share by 10 to 60% of itself, and typically moves a centre by 0.1 eV, or by 0.3 for an early metal's d and 0.7 for a metal's p."}, "notes": ["Our DFT code projects the states on free atoms' orbitals, made orthogonal by Löwdin's method, and our own script averages over energy, so counts and shares are approximate.", "A shell's centre is the mean energy of the middle 80% of its filled states, over all its element's atoms, and its marks are the means around their 10% and 90% points. Its count includes its share of the bonds, so a formally empty shell has one too.", "Energies are from the valence-band top, and states are counted down to −12 eV, or −17 for C 2p and Cl 3p. A shell may have gaps between its marks, so its centre is a mean and needn't be a level. Weight in a distant band can pull a mark far out, and the centre too.", "The shares of the highest filled and the lowest empty state are means over any states that are degenerate with them. Those within 0.3 eV can differ, since a flatter band nearby can outweigh that state.", "The rest of the states lies in shells that aren't named, such as most elements' outer s, or in no orbital, as between the atoms. Most metals' empty p shells aren't projected on, so their neighbours' counts and shares take in part of that weight.", "The remaining notes are on the crystal's structure and ground state.", "In a crystal of molecules, the gap in r²SCAN+rVV10 was typically 35 to 45% narrower than by G₀W₀ in our tests."], "values": {"filled_shells": {"Rh 4d": {"electrons_per_atom": 7.9, "centre_eV": -1.56, "lower_mark_eV": -4.9, "upper_mark_eV": -0.3}, "C 2p": {"electrons_per_atom": 3.1, "centre_eV": null, "lower_mark_eV": null, "upper_mark_eV": -1.8}, "H 1s": {"electrons_per_atom": 0.7, "centre_eV": -6.42, "lower_mark_eV": -10.3, "upper_mark_eV": -3.7}, "Cl 3p": {"electrons_per_atom": 5.5, "centre_eV": -3.34, "lower_mark_eV": -4.8, "upper_mark_eV": -1.1}}, "shares_within_0.3_eV_of_the_valence_band_top_percent": {"Rh 4d": 74, "C 2p": 14, "Cl 3p": 5, "H 1s": 1, "the rest": 6}, "shares_within_0.3_eV_of_the_conduction_band_bottom_percent": {"C 2p": 67, "Rh 4d": 21, "Cl 3p": 4, "the rest": 7}, "shares_of_the_highest_filled_state_percent": {"Rh 4d": 73, "C 2p": 15, "Cl 3p": 5, "H 1s": 1, "the rest": 6}, "shares_of_the_lowest_empty_state_percent": {"C 2p": 69, "Rh 4d": 20, "Cl 3p": 4, "the rest": 7}}, "structure": {"cell": {"a": 16.885, "b": 7.909, "c": 11.522, "beta": 105.76}, "sites": [["Rh", "4c", 0.0865, 0.0006, 0.0691], ["C", "4c", 0.0274, 0.4765, 0.7748], ["C", "4c", 0.0331, 0.3896, 0.6726], ["C", "4c", 0.069, 0.4186, 0.8889], ["C", "4c", 0.0818, 0.2451, 0.6848], ["C", "4c", 0.1077, 0.7967, 0.4844], ["C", "4c", 0.1145, 0.9241, 0.4048], ["C", "4c", 0.1164, 0.2705, 0.903], ["C", "4c", 0.1215, 0.1809, 0.2074], ["C", "4c", 0.1228, 0.1864, 0.7987], ["C", "4c", 0.1496, 0.6444, 0.4864], ["C", "4c", 0.1555, 0.2018, 0.0228], ["C", "4c", 0.164, 0.9022, 0.3258], ["C", "4c", 0.1679, 0.2991, 0.1429], ["C", "4c", 0.1707, 0.0344, 0.2401], ["C", "4c", 0.1985, 0.6208, 0.4081], ["C", "4c", 0.2041, 0.0529, 0.0539], ["C", "4c", 0.2058, 0.7486, 0.329], ["C", "4c", 0.2459, 0.0635, 0.1899], ["C", "4c", 0.2419, 0.7554, 0.793], ["H", "4c", 0.0103, 0.5891, 0.2345], ["H", "4c", -0.001, 0.4351, 0.5846], ["H", "4c", 0.0635, 0.4884, 0.9672], ["H", "4c", 0.0706, 0.8163, 0.5468], ["H", "4c", 0.0719, 0.2214, 0.2438], ["H", "4c", 0.0815, 0.0421, 0.4032], ["H", "4c", 0.0881, 0.1778, 0.6056], ["H", "4c", 0.1449, 0.5456, 0.5495], ["H", "4c", 0.1497, 0.4315, 0.137], ["H", "4c", 0.1592, 0.0721, 0.8073], ["H", "4c", 0.1976, 0.8032, 0.8389], ["H", "4c", 0.2011, 0.4822, 0.7756], ["H", "4c", 0.2314, 0.5027, 0.4097], ["H", "4c", 0.226, 0.9722, 0.9933], ["H", "4c", 0.2241, 0.793, 0.6982], ["H", "4c", 0.2435, 0.7294, 0.2676], ["Cl", "4c", 0.0277, 0.8731, 0.8774]], "relaxed_in": "r²SCAN+rVV10", "starting_structure": "a measured one from the Crystallography Open Database"}, "ground_state": {"method": "r²SCAN+rVV10", "program": "our DFT code", "energy_above_hull_meV_per_atom": 174, "magnetic_order": "none"}, "notes_on_the_results": {"notes": ["Part of C 2p lies far down, among the s bands, which pull its lower mark down to −11.7 eV, and can pull its centre too, which comes out at −5.72 eV, so neither is given as a value."]}, "run_times": {"this_property": ["Our DFT code, r²SCAN+rVV10 single point with density of states (74 atoms, 48 k-points, 320-point k-mesh for the density of states): 6.5 min on 16 vCPUs (Intel Xeon)."]}}